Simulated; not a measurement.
{"formula": "Sc2IrSi", "space_group": "P2_1/m", "property": "relaxed structure and formation energy", "method": {"name": "r²SCAN", "program": "dft", "known_error": "On alloys and other crystals with few anions or none in our tests, it missed measured formation enthalpies by 0.05 eV per atom and volumes by 1.5% on average. Its competing phases and elements may have used any of our builds. Put on one zero, their energies agreed within 0.13 meV per atom in nine of ten, but about one magnetic run in fifty ended in another state."}, "notes": ["A learned potential took the relaxation's first steps, and DFT finished it. No distortion of lower symmetry was looked for, except any that an order of spins or orbitals brings, so the crystal may be unstable against one.", "The values with spin–orbit coupling rest on a further run, with no atom moved. All the others leave it out.", "The hull is built from a list of measured and predicted phases of these elements, in the same method. Most of those were relaxed by a learned potential and then loosely by DFT, which in a few left the potential's cell as it was.", "In our tests the cohesive energies of 22 transition metals missed by 0.4 eV per atom on average, and a compound carries its elements' errors in proportion.", "The states at the Fermi level are averaged over about 0.1 eV.", "A label such as Sc1 counts that element's sites, in the structure's order.", "The formation energy is relative to hcp Sc (ferromagnetic in r²SCAN, unlike the real metal; the moments lower that metal by about 40 meV per Sc atom), fcc Ir and diamond Si.", "Our list of phases has no other structure of this formula, so none was compared."], "structure": {"cell": {"a": 5.517, "b": 4.339, "c": 6.552, "beta": 114.25}, "sites": [["Sc", "2e", 0.1476, 0.25, 0.3991], ["Sc", "2e", 0.2449, 0.25, 0.913], ["Ir", "2e", 0.6284, 0.25, 0.329], ["Si", "2e", 0.6566, 0.25, 0.758]], "relaxed_in": "r²SCAN", "before_relaxation": {"source": "a calculated one from the Alexandria database", "space_group": "P2_1/m", "cell": {"a": 5.426, "b": 4.287, "c": 6.68, "beta": 110.73}, "sites": [["Sc", "2e", 0.1824, 0.25, 0.4256], ["Sc", "2e", 0.2229, 0.25, 0.9142], ["Ir", "2e", 0.6338, 0.25, 0.2954], ["Si", "2e", 0.6575, 0.25, 0.7778]]}}, "values": {"formation_energy_eV_per_atom": -0.928, "energy_above_hull_meV_per_atom": 102, "cohesive_energy_eV_per_atom": 5.89, "band_gap_eV": 0.0, "states_at_fermi_level_per_eV_per_atom": 0.45, "unenhanced_sommerfeld_coefficient_mJ_per_K2_per_mol_of_atoms": 1.06, "density_g_per_cm3": 7.2, "volume_Å3_per_atom": 17.88, "magnetic_order": "none", "formation_energy_with_spin_orbit_eV_per_atom": -0.923, "band_gap_with_spin_orbit_eV": 0.0, "states_at_fermi_level_with_spin_orbit_per_eV_per_atom": 0.46, "dimensions_of_bonding": 3, "is_polar": false, "nearest_neighbours_Å": {"Ir–Si": 2.6, "Sc–Ir": 2.68}, "neighbours": {"Sc1": "4 Ir (1 at 2.71, 2 at 2.76 and 1 at 2.87 Å), 3 Si (2 at 2.80 and 1 at 2.83 Å) and 6 Sc at 3.15 to 3.44 Å", "Sc2": "3 Ir (1 at 2.68 and 2 at 2.94 Å), 4 Si (1 at 2.84, 2 at 2.95 and 1 at 2.98 Å) and 6 Sc at 3.15 to 3.44 Å", "Ir": "3 Si (2 at 2.60 and 1 at 2.75 Å) and 7 Sc at 2.68 to 2.94 Å", "Si": "3 Ir (2 at 2.60 and 1 at 2.75 Å) and 7 Sc at 2.80 to 2.98 Å"}, "shortest_distances_of_other_pairs_Å": {"Si–Si": 3.78, "Ir–Ir": 3.79}, "lowest_mixture_of_other_formulas": [{"formula": "Sc5Si3", "space_group": "P6_3/mcm", "share_of_atoms": 0.4, "formation_energy_eV_per_atom": -0.81, "structure_is_from": "the Materials Project"}, {"formula": "ScIr", "space_group": "Pm-3m", "share_of_atoms": 0.3, "formation_energy_eV_per_atom": -1.122, "structure_is_from": "the Materials Project"}, {"formula": "ScIrSi", "space_group": "Pnma", "share_of_atoms": 0.3, "formation_energy_eV_per_atom": -1.234, "structure_is_from": "the Materials Project"}], "energy_above_that_mixture_meV_per_atom": 102}, "notes_on_the_results": {"notes": ["No lower state came from starting with parallel spins."]}, "run_times": {"relaxation_and_ground_state": ["The learned potential PET-MAD, first guess at the structure, which DFT may not use (8 atoms): 11 s on 4 vCPUs (AMD EPYC).", "r²SCAN single point, 4 runs (8 atoms): from 12 s (72 k-points, spin-polarised) to 19 s (216 k-points, spin-polarised, light settings) on 4 vCPUs (Intel Xeon), summing to 64 s.", "r²SCAN single point (8 atoms, 648 k-points): 14 s on 16 vCPUs (Intel Xeon).", "r²SCAN relaxation, 2 runs (8 atoms): 15 s (294 k-points, 7 steps) and 22 s (270 k-points, 13 steps) on 16 vCPUs (Intel Xeon).", "r²SCAN single point with band energies (8 atoms, 336 k-points, bands at 434 k-points): 13 s on 16 vCPUs (Intel Xeon).", "r²SCAN single point with density of states (8 atoms, 150 k-points, 1,200-point k-mesh for the density of states): 7 s on 16 vCPUs (Intel Xeon).", "r²SCAN+SOC single point with density of states (8 atoms, 150 k-points, 1,200-point k-mesh for the density of states): 30 s on 16 vCPUs (Intel Xeon).", "Together these used 32 vCPU-minutes."]}}